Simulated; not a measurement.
{"step": "Al(N(CH3)2)3* → Al(N(CH3)2)2* + N(CH3)2*", "covered_by": "Ni*, 36 in the cell, or 21.9 a nm²", "face": "NiAl(110)", "about": "Part of a network of reactions for the thermal atomic layer deposition of NiAl on itself. The slab was cut from the crystal at rev-vdW-DF2's lattice (a = 2.881 Å), and is 6.2 Å thick, with its lowest 50% of atoms held and Al and Ni outermost. In rev-vdW-DF2 it had the lowest surface energy of 8 endings of 5 low-index faces that aren't polar, each in its smallest cell, at chemical potentials midway between those of the film's equilibria with its two neighbouring solids. In rev-vdW-DF2's tests of this slab with Cl, CO and an adatom, a finer k-mesh than the energies' moved an energy of adsorption by up to 0.02 eV (1.2%), a wider cell (where the site was the same) by 0.01 eV (1.1%), and more held layers by 0.04 eV (2.9%), where the percentages are of those energies' mean size.", "method": "Plane-wave PAW DFT in our DFT code. rev-vdW-DF2 made the structures and vibrations, from starts that learned potentials proposed, and r²SCAN+rVV10, optB88-vdW and RPBE are single points on those structures. optB88-vdW is close kin to rev-vdW-DF2, so their agreement shows little. RPBE has no dispersion, so it binds large fragments too weakly, to the slab and to each other. A star marks what is adsorbed. Energies are electronic, with no zero-point energy unless they say so. PET-MAD ran with D3 dispersion. The slab is Al56Ni56, with its lowest 56 atoms held, in a cell of 1.64 nm² by 25 Å, with a dipole correction. Its k-mesh is 2×2 shifted for structures and 3×3 for energies, which are extrapolated from a Gaussian smearing of 0.2 eV. Each energy had a search for lower electronic states. rev-vdW-DF2's also tested for a magnet, and the other methods have spin only where it found one. In a bond or a structure the slab's atoms are marked (s) and the layer's (l), and z is from the slab's highest atom under the layer alone. Atoms count as bonded within 1.22 times the sum of their covalent radii plus 0.1 Å, and hollows of different stacking aren't told apart. Wavenumbers are with the slab held still, so by the reduced mass the stretch of a bond to one of its atoms is too low, by up to about half where that atom is much the lighter. The layer is held still too, so the stretch of a heavy atom's bond to one of its light atoms can be several times too low. The layer serves as the surface. Its atoms stay near their places in the lowest arrangement found in which all touch the slab, and none of the slab's moves by over about 1.8 Å. Each energy is taken against that layer alone. Whatever the equation names is added to the whole layer. Whether such a layer would form, or last at a process's temperature, isn't tested here. Each reactant and product is at its lowest found, in a cell of its own with the whole layer.", "the_layer_alone_in_rev-vdW-DF2": {"copies_by_their_bonds": {"Ni to 2 Al and 1 Ni": 16, "Ni to 2 Al and 2 Ni": 6, "Ni to 1 Al": 6, "Ni to 1 Al and 2 Ni": 4, "Ni to 1 Ni": 4}, "contacts_of_bonding_length_between_copies": {"Ni–Ni": 108}}, "search": "The learned potential PET-MAD began 18 scans and 40 guesses with the bonds half made, and refined the lowest. DFT tried 3 of its lowest paths, and a lower one may exist. Moves between sites are taken to be faster than the step.", "known_errors": ["Against 15 barriers of small molecules on Ru, Rh, Ir and NiAl, derived from measurements (three are those of functionals that match molecular beams, one of them RPBE), the mean absolute error was 0.41 eV (46% of the mean size) in rev-vdW-DF2, 0.50 (55%) in r²SCAN+rVV10, 0.35 (39%) in optB88-vdW and 0.16 (18%) in RPBE. On average rev-vdW-DF2 put the 7 from the gas 0.56 eV (77%) too low, the 5 splittings on the surface 0.29 eV (31%) too low and the 3 recombinations 0.28 eV (22%) too high. In rev-vdW-DF2, 29 differences between them of over 0.2 eV (0.87 on average) were 58% off, and 86% had the right sign. So rev-vdW-DF2 missed our pass mark (0.2 eV and 25%, with differences under 50% off and 85% right in sign). RPBE met it. Trends between faces are barely tested. No measured case had a halogen, a precursor or a large ligand, or was on Mo or a silicide.", "In all 26 whole reactions that were checked against tabulated enthalpies (of metal halides, carbonyls and RuO₄), all four methods put the way from the gaseous precursor to the film too far uphill, by a mean 1.6 to 1.9 eV a molecule (47% to 57% of the mean size). Their spread doesn't show this error, and how it's shared among the steps is unknown.", "That check is of clean faces. Among spectators only two values were checked, water's binding among O on Ru and CO's barrier to burning among O on Rh (with 0.44 of a layer, against the measured 0.5), and the mean absolute error was 0.18 eV (20% of the mean size) in rev-vdW-DF2, 0.33 (37%) in r²SCAN+rVV10, 0.18 (21%) in optB88-vdW and 0.27 (30%) in RPBE. These are too few for a pass.", "A lower arrangement may exist. A fragment that is no step's reactant has seldom had such a start.", "Of 161 random states and tops on covered faces, a search twice as long from another seed found one lower by over 0.1 eV for 29 (18%), by 1.12 eV at most, and only a higher one for 25. It found one for 1 of the 2 that had none.", "In 14 random cases with no spin in the narrower cells, VASP's r²SCAN+rVV10 gave the saddles' heights over their two ends within 0.008 eV of this program's on average (1.0% of their mean size), and 0.04 eV at worst."], "outcome": "The top is a saddle that was converged on DFT's forces, with a negative curvature along its mode. DFT relaxations from its two sides gave the structures before and after it. Those could stop at 0.05 eV/Å, so either may be a shelf and no true minimum.", "top_above_the_reactants_eV": {"covered": {"rev-vdW-DF2": 0.48, "r²SCAN+rVV10": 0.64, "optB88-vdW": 0.51, "RPBE": 0.3, "range": "0.34 eV, 70% of their mean size (0.16 eV without RPBE)"}, "clean": {"rev-vdW-DF2": 0.69, "r²SCAN+rVV10": 0.75, "optB88-vdW": 0.71, "RPBE": 0.64}}, "top_above_the_free_molecule_eV": {"covered": {"rev-vdW-DF2": -3.11, "r²SCAN+rVV10": -3.62, "optB88-vdW": -3.17, "RPBE": -1.22, "range": "2.40 eV, 86% of their mean size (0.51 eV without RPBE)", "signs": "agree"}, "clean": {"rev-vdW-DF2": -1.88, "r²SCAN+rVV10": -2.01, "optB88-vdW": -1.98, "RPBE": -0.11}}, "rise_of_the_top_from_the_clean_face_eV": {"rev-vdW-DF2": -1.23, "r²SCAN+rVV10": -1.61, "optB88-vdW": -1.19, "RPBE": -1.11, "range": "0.50 eV, 39% of their mean size (0.42 eV without RPBE)", "signs": "agree"}, "rates": {"about": "By transition-state theory, at kT/h over the highest in free energy of the top and the two sides, with no tunnelling, diffusion or count of equivalent paths. Where two fragments meet, a constant is per site, and is to be multiplied by both coverages. The adsorbate's atoms vibrate harmonically on a rigid slab, with imaginary modes and those under 50 cm⁻¹ raised to that, which understates the entropy of what is loosely bound. They leave out the layer's own vibrations and the entropy of its arrangements. The products apart have no energy here, so no rise to them is counted.", "°C": [200, 300, 400], "forward": {"rev-vdW-DF2_zero_point_change_to_the_top_eV": -0.06, "rev-vdW-DF2_prefactor_over_the_top_at_300_°C_per_s": "1.6e+13", "log10_rate_constant_per_s": {"rev-vdW-DF2": [8.6, 9.5, 10.1], "r²SCAN+rVV10": [7.0, 8.1, 8.9], "optB88-vdW": [8.3, 9.2, 9.9], "RPBE": [10.5, 11.1, 11.4], "range": [3.5, 3.0, 2.5], "range_without_RPBE": [1.6, 1.4, 1.2]}}, "from_the_gas": {"about": "Of an ideal gas that is trapped at every collision, and then either leaves or takes this step, on 15 sites a nm².", "collisions_per_site_and_s_at_10_Pa": [6400.0, 5800.0, 5400.0], "log10_chance_per_collision": {"rev-vdW-DF2": [0.0, 0.0, 0.0], "r²SCAN+rVV10": [0.0, 0.0, 0.0], "optB88-vdW": [0.0, 0.0, 0.0], "RPBE": [0.0, 0.0, 0.0], "range": [0.0, 0.0, 0.0], "range_without_RPBE": [0.0, 0.0, 0.0]}}}, "in_rev-vdW-DF2": {"apart": {"Al(N(CH3)2)3*": "Al to 6 Ni; N to 1 Ni (×3)"}, "along_the_path": {"before": {"eV_against_the_top_on_the_structures_mesh": -0.48, "parting_Al1–N24_Å": 2.0, "bonded": "Al to 6 Ni; N to 1 Ni (×3)"}, "top": {"eV_against_the_top_on_the_structures_mesh": 0.0, "parting_Al1–N24_Å": 2.94, "bonded": "Al to 6 Ni; N to 1 Ni (×3)"}, "after": {"eV_against_the_top_on_the_structures_mesh": -0.65, "parting_Al1–N24_Å": 3.95, "bonded": "Al to 6 Ni; N to 1 Ni (×2); N to 2 Ni"}}, "at_the_top": {"bonds_to_the_slab_Å": {"Al1–Ni(l)": [2.46, 2.52, 2.53, 2.64, 2.76, 2.87], "N6–Ni(l)": [1.99], "N15–Ni(l)": [2.0], "N24–Ni(l)": [1.84]}, "own_bonds_Å": {"Al1–N6": 1.94, "C2–N6": 1.48, "N6–C7": 1.48, "Al1–N15": 1.94, "C11–N15": 1.48, "N15–C16": 1.48, "C20–N24": 1.46, "N24–C25": 1.46}, "bader_charge_e": 0.55, "bader_charges_e": {"Al1": 2.12, "C2": 0.31, "N6": -1.27, "C7": 0.3, "C11": 0.31, "N15": -1.28, "C16": 0.3, "C20": 0.32, "N24": -0.99, "C25": 0.32}, "work_function_eV": {"the_layer_alone": 5.33, "with_it": 4.18}, "moment_of_the_cell_μB": {"the_layer_alone": 5.74, "with_it": 5.75}, "wavenumbers_cm-1": "100i 56 71 72 87 123 136 166 169 179 192 204 215 218 223 253 267 275 280 307 324 347 368 375 384 405 437 505 517 541 895 900 904 1003 1007 1011 1050 1066 1075 1078 1099 1105 1119 1127 1130 1193 1204 1205 1373 1379 1383 1392 1396 1403 1404 1411 1414 1420 1430 1431 1435 1439 1445 1448 1451 1458 2851 2861 2883 2883 2884 2888 2892 2903 2952 2956 2958 2961 3010 3011 3012 3029 3043 3046", "structure_Å": "Al1 0.00 0.00 3.64; C2 -0.61 2.42 5.31; H3 -1.64 2.31 4.93; H4 -0.55 2.01 6.33; H5 -0.39 3.49 5.35; N6 0.36 1.74 4.42; C7 1.71 2.05 4.92; H8 1.86 3.14 4.95; H9 2.47 1.63 4.24; H10 1.85 1.64 5.94; C11 -2.51 -0.24 5.23; H12 -2.13 0.04 6.23; H13 -3.38 -0.90 5.37; H14 -2.85 0.65 4.69; N15 -1.47 -0.96 4.46; C16 -1.18 -2.24 5.14; H17 -2.11 -2.82 5.26; H18 -0.74 -2.06 6.13; H19 -0.49 -2.84 4.53; C20 2.15 -2.82 5.07; H21 1.44 -3.41 4.48; H22 3.10 -3.40 5.13; H23 1.76 -2.72 6.11; N24 2.38 -1.51 4.48; C25 3.41 -0.81 5.26; H26 4.31 -1.45 5.35; H27 3.70 0.13 4.79; H28 3.04 -0.61 6.29; Ni(l) 1.29 0.52 1.52; Ni(l) 0.05 -1.40 1.62; Ni(l) -1.10 0.66 1.47; Ni(l) 0.15 2.40 2.56; Ni(l) -2.17 -1.36 2.62; Ni(l) 2.33 -1.34 2.66"}}, "doubts": ["Some of these results are doubtful; see the notes after them."], "notes_on_the_results": {"doubts": ["Al(N(CH3)2)3* has a moment in r²SCAN+rVV10 and RPBE that differs from rev-vdW-DF2's by over 2 μB, so that energy may include the slab's own magnetism.", "Al(N(CH3)2)3* had the program's warning on its electronic state: unconfirmed state.", "The top has a moment in r²SCAN+rVV10 and RPBE that differs from rev-vdW-DF2's by over 2 μB, so that energy may include the slab's own magnetism.", "The top had the program's warning on its electronic state: unconfirmed state.", "The layer alone has a moment in r²SCAN+rVV10 and RPBE that differs from rev-vdW-DF2's by over 2 μB, so that energy may include the slab's own magnetism.", "The layer alone had the program's warning on its electronic state: unconfirmed state."]}, "run_times": ["a search for a fragment's layers with the learned potential PET-MAD (151 atoms): 4,336 s on 16 vCPUs (AMD EPYC).", "anneals by molecular dynamics, and relaxations with a learned potential, and not DFT (148 atoms): 65 s on one shared H100.", "relaxations with a learned potential, and not DFT (148 atoms): 2 s on one shared H100.", "rev-vdW-DF2 relaxation of a slab in our DFT code, 4 runs (148 atoms): 333 to 999 s each on 16 vCPUs (AMD EPYC).", "rev-vdW-DF2 single point on a slab in our DFT code, with a search for lower electronic states, 3 runs (148 to 176 atoms): 769 to 883 s each on 32 vCPUs (AMD EPYC).", "a search for a fragment's poses with the learned potential PET-MAD (176 atoms): 2,797 s on 16 vCPUs (AMD EPYC).", "a search for a step's saddles with the learned potential PET-MAD (176 atoms): 1,587 s on 16 vCPUs (AMD EPYC).", "rev-vdW-DF2 search for a saddle and its ends in our DFT code, with the learned potential PET-MAD choosing the steps (176 atoms): 12,122 s on 16 vCPUs (AMD EPYC).", "r²SCAN+rVV10 single point on a slab in our DFT code, with a search for lower electronic states, 2 runs (148 to 176 atoms): 893 to 1,137 s each on 32 vCPUs (AMD EPYC).", "optB88-vdW single point on a slab in our DFT code, with a search for lower electronic states, 2 runs (148 to 176 atoms): 374 to 463 s each on 32 vCPUs (AMD EPYC).", "RPBE single point on a slab in our DFT code, with a search for lower electronic states, 2 runs (148 to 176 atoms): 381 to 465 s each on 32 vCPUs (AMD EPYC).", "rev-vdW-DF2 single point on a slab in our DFT code, with a search for lower electronic states (148 atoms): 469 s on 16 vCPUs (AMD EPYC).", "rev-vdW-DF2 force constants of an adsorbate by finite differences in our DFT code, 5 runs (176 atoms): 2,066 to 4,040 s each on 16 vCPUs (AMD EPYC, Intel Xeon)."]}